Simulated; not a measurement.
{"formula": "ZrTiCuAu", "space_group": "P4mm", "property": "Bader charges", "method": {"name": "r²SCAN, with Bader's analysis of the density", "program": "our DFT code", "known_error": "In our tests on over 100 crystals, our DFT code's and VASP's mean charges of an element differed by 0.01 e in the median, and by about 0.3 e at most, in perchlorates, where our DFT code's match a calculation with all the electrons."}, "notes": ["A Bader charge is not an oxidation state: in a salt it's usually smaller, and in an alloy it also counts how the atoms share the space.", "Our own script averages the atoms' charges, and gives any maximum of the density on a bond between two like atoms of a non-metal or metalloid to those atoms.", "Electrons between the atoms, as in an electride, count as an atom's unless the density has a maximum there.", "The values leave out spin–orbit coupling."], "caution": "The crystal's structure or ground state is in some doubt; see the notes after the results.", "structure": {"cell": {"a": 3.317, "c": 6.205}, "sites": [["Zr", "1a", 0, 0, 0], ["Ti", "1b", 0.5, 0.5, 0.296], ["Cu", "1b", 0.5, 0.5, 0.7546], ["Au", "1a", 0, 0, 0.5253]], "relaxed_in": "r²SCAN", "starting_structure": "a calculated one from the Alexandria database"}, "values": {"mean_charges_e": {"Zr": 0.77, "Ti": 0.96, "Cu": -0.52, "Au": -1.21}, "mean_basin_volumes_Å3": {"Zr": 17.9, "Ti": 12.7, "Cu": 15.4, "Au": 22.2}}, "ground_state": {"method": "r²SCAN", "program": "our DFT code", "energy_above_hull_meV_per_atom": 66, "magnetic_order": "antiferromagnetic", "kind_of_order_is_decided_in_this_method": false}, "notes_on_the_results": {"notes": ["The remaining notes are on the crystal's structure and ground state.", "The magnetic order is undecided, since the lowest states are too close to rank with confidence. Only some starts reach its moments, and DFT often gives such a metal moments that the real one lacks, so this one's may not be real."]}, "run_times": {"this_property": ["Our DFT code, r²SCAN single point with Bader charges (8 atoms, 1,568 k-points, spin-polarised): 52 s on 16 vCPUs (Intel Xeon)."]}}